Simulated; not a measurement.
{"formula": "Li2C6H4O8S2·2H2O", "space_group": "P-1", "property": "Raman spectrum", "method": {"name": "harmonic modes at Γ, from force constants by displacements in r²SCAN+rVV10, and Born charges and Raman tensors by perturbation theory in r²SCAN, with Placzek's formula for a powder's areas at 532 nm and 300 K, off resonance", "program": "The DFT code, with our own scripts for the modes, their symmetries and their areas", "known_error": "In our tests on 40 insulators, half of 110 measured Raman lines were met within 1.4%, and nine in ten within 7%; the line of largest area was the one that is measured strongest in 8 of 10 crystals (whose spectra we took from memory), and no efficiency was set against a measured one."}, "notes": ["Strongest means of largest area. Widths aren't calculated, and a narrow line may stand taller.", "Only a few kinds of bond are examined in naming a mode's motion, so it may also stretch others.", "The remaining notes are on the crystal's structure and ground state.", "The gap in r²SCAN+rVV10 is typically 20 to 30% too narrow, by our tests."], "caution": "Some of these results are doubtful; see the notes after them.", "values": {"lines_allowed_by_symmetry": 42, "strongest_line_cm-1": 1080, "strongest_line_percent_of_area": 17, "strongest_line_efficiency_1e-9_per_cm_per_sr": 110, "total_efficiency_1e-9_per_cm_per_sr": 620, "lines": [{"frequency_cm-1": 72, "symmetry": "Ag", "area_percent_of_strongest": 40, "kinetic_energy_and_motion": "O 68%, S 20%; turns C₆H₄O₈S₂ groups"}, {"frequency_cm-1": 86, "symmetry": "Ag", "area_percent_of_strongest": 61, "kinetic_energy_and_motion": "O 64%; turns C₆H₄O₈S₂ groups"}, {"frequency_cm-1": 122, "symmetry": "Ag", "area_percent_of_strongest": 17, "kinetic_energy_and_motion": "O 66%, S 19%; turns C₆H₄O₈S₂ groups"}, {"frequency_cm-1": 149, "symmetry": "Ag", "area_percent_of_strongest": 10, "kinetic_energy_and_motion": "O 88%"}, {"frequency_cm-1": 178, "symmetry": "Ag", "area_percent_of_strongest": 14, "kinetic_energy_and_motion": "O 69%, C 16%"}, {"frequency_cm-1": 190, "symmetry": "Ag", "area_percent_of_strongest": 14, "kinetic_energy_and_motion": "O 65%, C 27%; bends C₆H₄O₈S₂ groups"}, {"frequency_cm-1": 199, "symmetry": "Ag", "area_percent_of_strongest": 5, "kinetic_energy_and_motion": "O 82%"}, {"frequency_cm-1": 245, "symmetry": "Ag", "area_percent_of_strongest": 13, "kinetic_energy_and_motion": "O 61%, S 20%; bends C₆H₄O₈S₂ groups"}, {"frequency_cm-1": 248, "symmetry": "Ag", "area_percent_of_strongest": 6, "kinetic_energy_and_motion": "O 73%"}, {"frequency_cm-1": 301, "symmetry": "Ag", "area_percent_of_strongest": 3, "kinetic_energy_and_motion": "O 64%, C 18%; bends C₆H₄O₈S₂ groups"}, {"frequency_cm-1": 324, "symmetry": "Ag", "area_percent_of_strongest": "<1", "kinetic_energy_and_motion": "Li 75%"}, {"frequency_cm-1": 344, "symmetry": "Ag", "area_percent_of_strongest": 6, "kinetic_energy_and_motion": "O 45%, Li 26%, C 19%; bends C₆H₄O₈S₂ groups"}, {"frequency_cm-1": 357, "symmetry": "Ag", "area_percent_of_strongest": 8, "kinetic_energy_and_motion": "O 75%; bends C₆H₄O₈S₂ groups"}, {"frequency_cm-1": 385, "symmetry": "Ag", "area_percent_of_strongest": 2, "kinetic_energy_and_motion": "Li 63%, O 27%"}, {"frequency_cm-1": 426, "symmetry": "Ag", "area_percent_of_strongest": 1, "kinetic_energy_and_motion": "Li 53%, O 36%"}, {"frequency_cm-1": 449, "symmetry": "Ag", "area_percent_of_strongest": 5, "kinetic_energy_and_motion": "C 53%, O 34%; bends C₆H₄O₈S₂ groups"}, {"frequency_cm-1": 484, "symmetry": "Ag", "area_percent_of_strongest": 14, "kinetic_energy_and_motion": "H 56%, O 24%; turns H₂O groups"}, {"frequency_cm-1": 509, "symmetry": "Ag", "area_percent_of_strongest": 13, "kinetic_energy_and_motion": "O 43%, H 29%, C 25%; bends C₆H₄O₈S₂ groups"}, {"frequency_cm-1": 543, "symmetry": "Ag", "area_percent_of_strongest": 8, "kinetic_energy_and_motion": "O 68%; bends C₆H₄O₈S₂ groups"}, {"frequency_cm-1": 562, "symmetry": "Ag", "area_percent_of_strongest": 3, "kinetic_energy_and_motion": "O 57%, S 17%; bends C₆H₄O₈S₂ groups"}, {"frequency_cm-1": 607, "symmetry": "Ag", "area_percent_of_strongest": 11, "kinetic_energy_and_motion": "O 36%, C 34%, S 21%; bends C₆H₄O₈S₂ groups"}, {"frequency_cm-1": 622, "symmetry": "Ag", "area_percent_of_strongest": 2, "kinetic_energy_and_motion": "H 77%; turns H₂O groups"}, {"frequency_cm-1": 669, "symmetry": "Ag", "area_percent_of_strongest": "<1", "kinetic_energy_and_motion": "C 33%, O 32%, H 19%; bends C₆H₄O₈S₂ groups"}, {"frequency_cm-1": 731, "symmetry": "Ag", "area_percent_of_strongest": 2, "kinetic_energy_and_motion": "C 76%, H 21%; bends C₆H₄O₈S₂ groups"}, {"frequency_cm-1": 745, "symmetry": "Ag", "area_percent_of_strongest": 23, "kinetic_energy_and_motion": "C 68%"}, {"frequency_cm-1": 787, "symmetry": "Ag", "area_percent_of_strongest": 3, "kinetic_energy_and_motion": "H 89%; bends C₆H₄O₈S₂ groups"}, {"frequency_cm-1": 887, "symmetry": "Ag", "area_percent_of_strongest": "<1", "kinetic_energy_and_motion": "H 68%, C 31%; bends C₆H₄O₈S₂ groups"}, {"frequency_cm-1": 909, "symmetry": "Ag", "area_percent_of_strongest": 2, "kinetic_energy_and_motion": "H 90%; turns H₂O groups"}, {"frequency_cm-1": 983, "symmetry": "Ag", "area_percent_of_strongest": 3, "kinetic_energy_and_motion": "C 55%, O 43%"}, {"frequency_cm-1": 1080, "symmetry": "Ag", "area_percent_of_strongest": 100, "kinetic_energy_and_motion": "O 53%, C 25%, S 21%; stretches S–O symmetrically"}, {"frequency_cm-1": 1157, "symmetry": "Ag", "area_percent_of_strongest": 7, "kinetic_energy_and_motion": "O 56%, S 41%; stretches S–O antisymmetrically"}, {"frequency_cm-1": 1231, "symmetry": "Ag", "area_percent_of_strongest": 1, "kinetic_energy_and_motion": "H 75%, C 18%; bends C₆H₄O₈S₂ groups"}, {"frequency_cm-1": 1256, "symmetry": "Ag", "area_percent_of_strongest": 7, "kinetic_energy_and_motion": "O 50%, S 38%; stretches S–O antisymmetrically"}, {"frequency_cm-1": 1317, "symmetry": "Ag", "area_percent_of_strongest": 18, "kinetic_energy_and_motion": "C 68%, O 25%; stretches C–O"}, {"frequency_cm-1": 1433, "symmetry": "Ag", "area_percent_of_strongest": 2, "kinetic_energy_and_motion": "H 71%, C 24%; bends C₆H₄O₈S₂ groups"}, {"frequency_cm-1": 1632, "symmetry": "Ag", "area_percent_of_strongest": 20, "kinetic_energy_and_motion": "C 84%; stretches C–C"}, {"frequency_cm-1": 1642, "symmetry": "Ag", "area_percent_of_strongest": 2, "kinetic_energy_and_motion": "C 86%; stretches C–C"}, {"frequency_cm-1": 1671, "symmetry": "Ag", "area_percent_of_strongest": 4, "kinetic_energy_and_motion": "H 88%; bends H₂O groups"}, {"frequency_cm-1": 3194, "symmetry": "Ag", "area_percent_of_strongest": 2, "kinetic_energy_and_motion": "H 92%; stretches C–H"}, {"frequency_cm-1": 3194, "symmetry": "Ag", "area_percent_of_strongest": 76, "kinetic_energy_and_motion": "H 93%; stretches O–H"}, {"frequency_cm-1": 3420, "symmetry": "Ag", "area_percent_of_strongest": 21, "kinetic_energy_and_motion": "H 94%; stretches O–H"}, {"frequency_cm-1": 3551, "symmetry": "Ag", "area_percent_of_strongest": 30, "kinetic_energy_and_motion": "H 95%; stretches O–H"}], "optical_modes_by_where_symmetry_allows_them": {"Raman": "42Ag", "infrared": "39Au"}, "mean_electronic_permittivity": 2.64}, "structure": {"cell": {"a": 4.686, "b": 7.057, "c": 8.341, "alpha": 92.62, "beta": 95.51, "gamma": 101.29}, "sites": [["Li", "2i", 0.1804, 0.3529, 0.4726], ["H", "2i", 0.0032, 0.0753, 0.2818], ["H", "2i", 0.2344, 0.9757, 0.6078], ["H", "2i", 0.3348, 0.8078, 0.9541], ["H", "2i", 0.3718, 0.7324, 0.6853], ["C", "2i", 0.4065, 0.6729, 0.9729], ["C", "2i", 0.4048, 0.5984, 0.1241], ["C", "2i", 0.5022, 0.5744, 0.8471], ["O", "2i", 0.11, 0.8623, 0.6471], ["O", "2i", 0.0796, 0.5903, 0.3586], ["O", "2i", 0.1892, 0.8893, 0.2162], ["O", "2i", 0.4387, 0.2068, 0.5987], ["O", "2i", 0.5074, 0.641, 0.6972], ["S", "2i", 0.298, 0.7291, 0.2853]], "relaxed_in": "r²SCAN+rVV10", "starting_structure": "a measured one from the Crystallography Open Database"}, "ground_state": {"method": "r²SCAN+rVV10", "program": "dft", "energy_above_hull_meV_per_atom": 126, "magnetic_order": "none"}, "notes_on_the_results": {"notes": ["The line at 3194 cm⁻¹ is 76% as strong as the strongest, so the calculation's error could make them change places.", "In the vibration at 1080 cm⁻¹, with the largest move of an atom taken as 0.1 Å, the first-order changes of length include +0.03 Å for C–O (1.36 Å long), +0.02 to +0.06 Å for C–C (1.39 to 1.40 Å long), +0.07 to +0.13 Å for S–O (1.45 to 1.47 Å long, and changing most at 1.47), −0.16 Å for C–S (1.76 Å long) and −0.07 to 0.00 Å for Li–O (1.99 to 2.13 Å long, and changing most at 1.99).", "For the three strongest lines, the sites with at least 15% of the kinetic energy are: O4 (24%), S (21%), C2 (19%) and O2 (16%) in the Ag line at 1080 cm⁻¹; H4 (75%) in the Ag line at 3194 cm⁻¹; O3 (25%) and O5 (16%) in the Ag line at 86 cm⁻¹. An element's sites are numbered in the structure's order.", "In its harmonic spectrum, by frozen waves, a mode at Γ or on the zone's boundary is too soft, beside the calculation's noise, to be sure of its frequency or that it's real."]}, "run_times": {"this_property": ["r²SCAN+rVV10 finite-difference Γ-point phonons with their ground state (28 atoms, 40 k-points): 4.5 min on 16 vCPUs (AMD EPYC).", "r²SCAN DFPT permittivity and Born charges with their ground state (28 atoms, 40 k-points, further k-points of its own for the field's response): 17 s on 16 vCPUs (AMD EPYC).", "r²SCAN DFPT Raman tensors and χ⁽²⁾ with their ground state (28 atoms, 24 k-points, 36-point k-mesh for the density and further k-points of its own for the field's response): 47 s on 16 vCPUs (Intel Xeon).", "Together these used 89 vCPU-minutes."]}}